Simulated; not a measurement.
{"formula": "Ti3AlN", "space_group": "Cmcm", "property": "surface energy and work function", "of": {"face": "(0 0 1)", "terminations": ["Ti, with N at 0.30 Å beneath it as cut", "TiAl, with Ti at 1.81 Å beneath it as cut"]}, "method": {"name": "r²SCAN on a slab", "program": "dft", "known_error": "In our r²SCAN tests, work functions were 0.2 eV too low on average and up to 0.7 (37 faces of 16 crystals), and five elements' mean surface energies within 21% of measurement; compounds' are untested."}, "notes": ["The surface stress is rough: in our test on one face of a metal, it went from 0.8 to 1.9 N/m with the mesh and the thickness.", "The cut breaks 24.4 Ti–Ti (2.93 to 3.00 Å), 18.3 Ti–Al (2.73 to 2.74 Å) and 6.1 Ti–N (2.14 Å) bonds per nm², for the two new faces together.", "The slab's two sides differ, so its energy and stress are their means, and any pair of numbers is in the order of the terminations.", "The slab is bare and stoichiometric. A learned potential (PET-OMat) chose its cut and starting positions, from which r²SCAN relaxed it, with its middle held. A reconstruction may have been missed, and no other thickness was tried."], "values": {"mean_surface_energy_J_per_m2": 2.12, "work_function_eV": [3.76, 4.11], "mean_tensile_surface_stress_averaged_over_directions_N_per_m": 2.8, "outer_atoms_move_out_from_slab_middle_A": [{"Ti": -0.09}, {"Ti": -0.14, "Al": 0.15}]}, "structure": {"cell": {"a": 3.057, "b": 10.737, "c": 8.417}, "sites": [["Ti", "4c", 0, 0.036, 0.25], ["Ti", "8f", 0, 0.3749, 0.0353], ["Al", "4c", 0, 0.7482, 0.25], ["N", "4a", 0, 0, 0]], "relaxed_in": "r²SCAN", "starting_structure": "a calculated one from the Alexandria database", "slab": {"atoms": 20, "thickness_A": 16.8, "surface_cell": {"a": 3.06, "b": 5.58, "gamma": 74.1}}}, "ground_state": {"method": "r²SCAN", "program": "dft", "energy_above_hull_meV_per_atom": 0, "magnetic_order": "none"}, "run_times": {"this_property": ["The learned potential PET-OMat, first guess at the structure, which DFT may not use (10 atoms): 10 s on 4 vCPUs (AMD EPYC).", "The learned potential PET-OMat, screening and relaxations of candidate slabs, 3 runs (at most 112 atoms): from 28 s (1 face) to 2.3 min (14 faces) on 16 vCPUs, summing to 3.4 min.", "r²SCAN relaxation in a fixed cell, 4 runs (cell with vacuum): from 28 s (30 atoms, 60 k-points, 5 steps) to 87 s (50 atoms, 30 k-points, 5 steps) on 16 vCPUs, summing to 3.3 min.", "r²SCAN single point, 7 runs: from 23 s (10 atoms, 1,568 k-points) to 52 s (50 atoms, 56 k-points, cell with vacuum) on 16 vCPUs, summing to 4.1 min.", "Together these used 2.9 vCPU-hours.", "These runs were for 4 cuts of its faces together."]}}